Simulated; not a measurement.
{"formula": "YBiV2O8", "space_group": "I-4m2", "property": "refractive index and optical absorption", "method": {"name": "r²SCAN with spin–orbit coupling, by independent particles, with the shift that would give HSE06's gap without the coupling, and without excitons, local fields or phonons", "program": "dft", "known_error": "In our tests it missed 15 measured gaps of compounds of Tl, Pb or Bi by 0.4 eV on average, mostly too low, and eight refractive indices were 4% too high."}, "notes": ["Each transition is smeared by 0.1 eV, which limits how well an onset is placed.", "The onsets share the error of HSE06's gap. In our tests on 35 oxides of early transition metals to which it gave over 4 eV, HSE06's gap was always wider than the measured one, mostly an edge of absorption, by 1.0 eV on average."], "structure": {"cell": {"a": 7.219, "c": 6.362}, "sites": [["Y", "2a", 0, 0, 0], ["Bi", "2c", 0, 0.5, 0.25], ["V", "2b", 0, 0, 0.5], ["V", "2d", 0, 0.5, 0.75], ["O", "8i", 0.1795, 0, 0.6749], ["O", "8i", 0.3148, 0, 0.0816]], "relaxed_in": "r²SCAN", "starting_structure": "a calculated one from the Materials Project"}, "values": {"refractive_index_at_long_wavelengths": 2.19, "electronic_permittivity": 4.78, "refractive_index_at_589_nm": 2.27, "refractive_index_at_589_nm_by_polarisation": {"across c": 2.19, "along c": 2.42}, "birefringence_at_long_wavelengths": 0.203, "birefringence_at_589_nm": 0.229, "abbe_number": 20, "onset_of_direct_absorption_at_1_per_μm_eV": 4.11, "onset_above_band_gap_eV": 0.12, "onset_of_direct_absorption_at_10_per_μm_eV": 4.22, "direct_absorption_at_589_nm_per_μm": 0, "efficiency_of_an_ideal_solar_cell_0.5_μm_thick_by_direct_absorption_percent": 0.0}, "ground_state": {"method": "r²SCAN", "program": "dft", "energy_above_hull_meV_per_atom": 5, "magnetic_order": "none"}, "notes_on_the_results": {"notes": ["Every transition is moved up by 0.99 eV, which without the coupling would make the least direct gap 4.39 eV, as in HSE06. The coupling narrows r²SCAN's least direct gap by 0.28 eV, to 3.12 eV, which the shift makes 4.11 eV. It narrows r²SCAN's band gap by 0.06 eV, and the same change turns the 4.05 eV in HSE06 into 3.99 eV.", "Up to 11 eV, the mean ε₂, smoothed, has peaks of 3.4 at 4.6 eV, 6.0 at 5.5 eV and 6.5 at 7.5 eV.", "Without the coupling, by the same functional and shift, absorption would reach 1 per μm at 4.39 eV, which is 0.34 eV above its band gap of 4.05 eV; the index at 589 nm would be 2.24; the Abbe number would be 21.6; a film's efficiency would be 0.0%.", "The remaining notes are on the crystal's structure and ground state.", "Without spin–orbit coupling, a wide gap in r²SCAN of an oxide of Bi is typically within about 10% of the measured edge of absorption."]}, "run_times": {"this_property": ["r²SCAN single point (12 atoms, 4×4×4 k-mesh): 8 s on 4 vCPUs (AMD EPYC).", "HSE06 single point with band energies (12 atoms, 3×3×3 k-mesh, bands at 7 k-points): 18 s on 16 vCPUs (AMD EPYC).", "r²SCAN+SOC single point with band energies (12 atoms, 4×4×4 k-mesh, with a search for the band edges over many further k-points): 8 s on 16 vCPUs (AMD EPYC).", "r²SCAN+SOC single point with independent-particle optics (12 atoms, 5×5×5 k-mesh, 25×25×25 k-mesh for the optics, 104 empty bands): 30 min on 32 vCPUs (AMD EPYC).", "r²SCAN single point with independent-particle optics (12 atoms, 5×5×5 k-mesh, 25×25×25 k-mesh for the optics, 52 empty bands): 5.3 min on 16 vCPUs (AMD EPYC).", "r²SCAN single point with independent-particle optics (12 atoms, 5×5×5 k-mesh, 52 empty bands): 88 s on 4 vCPUs (AMD EPYC).", "Together these used 17 vCPU-hours."]}}